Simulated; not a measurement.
{"formula": "BeAl2O4", "space_group": "Pnma", "property": "the band gap as a Kohn–Sham gap plus an explicit derivative discontinuity", "method": {"name": "the GLLB-SC potential, starting from the crystal as relaxed in r²SCAN", "program": "GPAW 26.7.0", "run_in": "GLLB-SC", "in_general": "Kuisma and colleagues' potential (2010) models exact exchange, and jumps when an electron is added. It runs self-consistently on the ground state's structure, in any antiferromagnetic order, without spin–orbit coupling. Against measured gaps (Tran and Blaha's list, 2017), at measured cells, ours err by 0.35 eV without bias for 29 common s–p semiconductors. They average 0.8 eV too high for 19 wide-gap insulators, and 0.9 too low for four copper(I) compounds. GPAW gives the levels and the discontinuity, and our own scripts find the band edges. Any check in JDFTx uses pseudopotentials from an atomic solver of our own, since it can't read GPAW's files."}, "values": {"band_gap_in_GLLB-SC_in_eV": 10.02, "excess_of_the_least_direct_gap_over_the_band_gap_in_GLLB-SC_in_eV": 0}, "structure": {"cell": {"a": 9.403, "b": 5.473, "c": 4.422}, "sites": [["Be", "4c", 0.0925, 0.25, 0.4328], ["Al", "4a", 0, 0, 0], ["Al", "4c", 0.2726, 0.25, 0.9949], ["O", "4c", 0.0903, 0.25, 0.7868], ["O", "4c", 0.4333, 0.25, 0.241], ["O", "8d", 0.1632, 0.0157, 0.2568]], "relaxed_in": "r²SCAN", "starting_structure": "a measured one from the Crystallography Open Database"}, "notes_on_the_results": {"notes": ["Band gap in GLLB-SC, by GPAW, on the structure that r²SCAN gave: 10.02 eV, direct, at Γ.", "The Kohn–Sham levels lie 7.43 eV apart, and the derivative discontinuity raises the empty ones by 2.58 eV.", "Band gap in r²SCAN itself, by our DFT code in the ground state: 7.35 eV, direct, at Γ."]}, "run_times": {"this_calculation": ["GPAW, GLLB-SC ground state and band-edge search (28 atoms, 48 k-points): 6.3 min on 16 vCPUs (AMD EPYC)."]}}